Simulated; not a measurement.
{"formula": "SrZn7Al5", "space_group": "Imm2", "property": "electric field gradients and quadrupole couplings", "method": {"name": "r²SCAN", "program": "dft", "known_error": "In our tests on 74 crystals, 83 quadrupole couplings of various elements lay typically 10% from the measured ones, and within 25% four times in five, though small ones can be far off."}, "notes": ["The gradients are for atoms at rest. Vzz is the tensor's principal value of largest size. A coupling is the size of eQVzz/h, for the isotope's tabulated quadrupole moment Q (Stone, IAEA, INDC(NDS)-0833, 2021). A site's number counts its element's sites in the structure's order."], "caution": "Some of these results are doubtful; see the notes after them.", "structure": {"cell": {"a": 5.559, "b": 8.964, "c": 8.853}, "sites": [["Sr", "2a", 0, 0, 0], ["Zn", "2a", 0, 0, 0.3533], ["Zn", "2a", 0, 0, 0.6411], ["Zn", "2b", 0, 0.5, 0.278], ["Zn", "4d", 0, 0.275, 0.4993], ["Zn", "4d", 0, 0.3564, 0.9973], ["Al", "2b", 0, 0.5, 0.728], ["Al", "8e", 0.2484, 0.2549, 0.2478]], "relaxed_in": "r²SCAN", "starting_structure": "a calculated one from the Alexandria database"}, "values": {"sites": {"Sr": {"Vzz_1e21_V_per_m2": 2.09, "asymmetry": 0.56, "isotope": "87Sr", "quadrupole_coupling_size_MHz": 15.4, "highest_NQR_line_MHz": 2.5}, "Zn1": {"Vzz_1e21_V_per_m2": 3.79, "asymmetry": 0.43, "isotope": "67Zn", "quadrupole_coupling_size_MHz": 11.2, "highest_NQR_line_MHz": 3.24}, "Zn2": {"Vzz_1e21_V_per_m2": 4.29, "asymmetry": 0.29, "isotope": "67Zn", "quadrupole_coupling_size_MHz": 12.7, "highest_NQR_line_MHz": 3.74}, "Zn3": {"Vzz_1e21_V_per_m2": 2.01, "asymmetry": 0.62, "isotope": "67Zn", "quadrupole_coupling_size_MHz": 5.93, "highest_NQR_line_MHz": 1.67}, "Zn4": {"Vzz_1e21_V_per_m2": -1.71, "asymmetry": 0.69, "isotope": "67Zn", "quadrupole_coupling_size_MHz": 5.05, "highest_NQR_line_MHz": 1.41}, "Zn5": {"Vzz_1e21_V_per_m2": 4.49, "asymmetry": 0.33, "isotope": "67Zn", "quadrupole_coupling_size_MHz": 13.2, "highest_NQR_line_MHz": 3.89}, "Al1": {"Vzz_1e21_V_per_m2": 0.77, "asymmetry": 0.71, "Vzz_axis": "along c", "isotope": "27Al", "quadrupole_coupling_size_MHz": 2.73, "highest_NQR_line_MHz": 0.757}, "Al2": {"Vzz_1e21_V_per_m2": -0.68, "asymmetry": 0.52, "Vzz_axis": "at 37° to its shortest bond (to Zn)", "isotope": "27Al", "quadrupole_coupling_size_MHz": 2.41, "highest_NQR_line_MHz": 0.689}}}, "ground_state": {"method": "r²SCAN", "program": "dft", "energy_above_hull_meV_per_atom": 89, "magnetic_order": "none"}, "notes_on_the_results": {"notes": ["At Al1, a coarser mesh of k-points changes the gradient by 8%.", "By Löwdin's projections, Al1's p orbital along the axis of Vzz holds 1.01 electrons, and the two across it 0.82 each on average; Al2's p orbital along the axis of Vzz holds 0.98 electrons, and the two across it 0.94 each on average. These counts move charge from anions to cations, so they compare only between sites with like neighbours, and to about 0.03 electron. In our tests an imbalance of under 0.2 electron followed the gradient poorly.", "At Sr, Zn1, Zn2, Zn3, Zn4 and Zn5, a coarser mesh of k-points may change the gradient by up to a quarter, or by 0.04 × 10²¹ V/m² where it is small."]}, "run_times": {"this_property": ["r²SCAN single point with electric field gradients, 2 runs (13 atoms): 14 s (384 k-points) and 24 s (864 k-points) on 16 vCPUs (AMD EPYC).", "r²SCAN single point (13 atoms, 384 k-points): 17 s on 16 vCPUs (AMD EPYC).", "Together these used 15 vCPU-minutes."]}}